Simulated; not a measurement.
{"property": "cleavage", "host": "TaN", "host_structure": "WC-type", "plane": "(1 0 -1 1)", "series": ["The cleavage of WC-type TaN", "The cleavage of WC-type crystals on (1 0 -1 1)"], "definition": "The work of separation is the energy to part the crystal at a cut, per unit area, and so is the sum of the two new faces' energies. The rigid one moves the two sides apart with no atom relaxed, and the traction is its slope with the opening. The cut is the one with the lowest relaxed work that was found in the plane's own cell, and the lowest work also counts any wider cell that was searched. Griffith's toughness is the stress intensity at which a sharp mode-I crack on this plane releases the lowest work, by anisotropic elasticity in plane strain. It is given as a range over the directions of the crack's front. It leaves out lattice trapping and plastic flow, so a ductile metal's real toughness is far higher. The z axis is the plane's normal, so a slab's upper face is (1 0 -1 1).", "method": "r²SCAN in VASP 6.6.1 (a patched build), on 18 atoms that are 17.2 Å thick, in a cell of 2.94 × 4.12 Å at 69°, with about 12.5 Å of vacuum once they're apart. The learned potential PET-MAD ranked 3 cuts of the plane's own cell, and searched the lowest for other forms, in 62 relaxations from shakes and bursts of heat. It searched 2 doubled cells likewise, for reconstructions and stepped cuts, in 257 more. r²SCAN then relaxed the starts that are listed, and every value and structure here is DFT's. No atom was added or removed, and a reconstruction of a longer period would be missed. Forms in which N or O pairs as in a molecule were left out, where there was any other. Proposed forms in which a layer peels off were left out, since in a metastable crystal they begin another phase. So were clean faces on which the search's heat or hard shakes had put an atom on another element's site, or sunk one metal below another, which takes diffusion. The slab's middle, with 6 of its atoms, was held as in the crystal. The rest was relaxed on 64 k-points, and the energy is on 180 k-points, with Methfessel–Paxton smearing of 0.2 eV and, where its faces differ, a dipole correction. A relaxation had that only if the slab has a gap and its two vacuum levels differ by over 1 eV. The closed cell has the same points in the plane, and its cut was opened by lengthening its third vector, with fewer points along that as it opens, which can move the curve's tail by up to 3% of the work. All values are from plane waves to 600 eV and the PAW datasets Ta_sv_GW and N_GW_new. Stresses were corrected for the basis's Pulay stress. Moments, parallel on each face, were tried on any d elements among the atoms that lose bonds, and then also on any C or N that loses about three or more. A magnetic state is given if it's over 4 meV lower, so where moments are just setting in, a traction can be too high by a few per cent of the peak. PBEsol, RPBE and r²SCAN+rVV10 repeated the key energies, and the traction at r²SCAN's peak, as single points on its structures, strained to their own lattices, but for r²SCAN+rVV10, which is on r²SCAN's. The other functionals had the starting moments of r²SCAN's magnetic states, and tried no others. Bader's charges are from critic2. Neighbours are listed out to 2.72 Å, or to 1.22 times the nearest one's distance if that is more, and gaps are those on the k-mesh. There is no spin–orbit coupling, zero-point motion or temperature.", "known_errors": "The main method missed its check against published measurements, most of them taken from abstracts or at second hand: Griffith's toughness was off by 64% (1.3 MPa√m) at the median of 12 measured planes of metallic crystals, and too low in 9, as plastic flow adds to the real one, and the order was right in 60% of the pairs whose measurements differ by over 30%. The plane of lowest toughness was one that is seen to cleave most readily in 36 of 47 crystals. In a sample of planes, a finer k-mesh or a thicker slab moved the work by under 1%, but by 3% where a face reconstructs deeply. Single points in a second code, our DFT code, on the same structures gave most works within 2%, and all within about 4%. With dispersion a slab still attracts its images: twice the vacuum raised such functionals' works by up to 0.013 J/m², which is 3% of a layered crystal's. A harder search of the wider cells was then added wherever a wider form competes, except in metallic elements, but such a plane may have a still lower one. The traction is that of the cut of the lowest rigid work, and on the learned potential another cut's peak is over 10% lower in 4% of planes.", "doubts": ["Some of these results are doubtful; see the notes after them."], "rigid_work_of_separation_J_per_m2": {"r2SCAN": 6.92, "PBEsol": 7.05, "RPBE": 5.81, "r2SCAN+rVV10": 7.65}, "relaxed_work_of_separation_J_per_m2": {"r2SCAN": 6.52, "PBEsol": 6.71, "RPBE": 5.44, "r2SCAN+rVV10": 7.24}, "agreement_on_the_lowest_work": "The methods span 1.8 J/m², or 28% of their mean size.", "peak_traction_GPa": {"r2SCAN": 61.9, "PBEsol": 61.9, "RPBE": 53.9, "r2SCAN+rVV10": 63.9}, "agreement_on_the_traction": "The methods span 10 GPa, or 17% of their mean size.", "opening_at_the_peak_r2SCAN_ang": 0.54, "Griffith_toughness_r2SCAN_MPa_sqrt_m": [2.03, 2.11], "stiffness_along_the_normal_r2SCAN_GPa": 702, "cut": {"bonds_broken_in_the_cell": "3 Ta–N of 2.23 Å", "outermost_atoms": "1 Ta on the upper face and 1 N on the lower", "gap_between_its_atomic_planes_ang": 1.59, "bonds_broken_per_nm2": 26.6, "rigid_work_per_broken_bond_r2SCAN_eV": 1.63}, "perfect_crystal_r2SCAN": {"space_group": "P-6m2 (187)", "conventional_cell_to_which_the_indices_refer": {"a_ang": 2.936, "c_ang": 2.885, "gamma": 120.0}, "atoms": [{"element": "N", "neighbours_ang": "6 Ta at 2.226", "bader_charge_e": -1.64}, {"element": "Ta", "neighbours_ang": "6 N at 2.226", "bader_charge_e": 1.64}]}, "rigid_opening_r2SCAN": {"columns": ["opening_ang", "energy_J_per_m2", "traction_GPa", "largest_moment_muB"], "rows": ["0 | 0.0 | 0.0 | –", "0.15 | 0.29 | 35.3 | –", "0.3 | 0.973 | 53.6 | –", "0.45 | 1.842 | 60.9 | –", "0.54 | 2.394 | 61.9 | –", "0.6 | 2.762 | 61.6 | –", "0.8 | 3.942 | 55.3 | –", "1.05 | 5.151 | 36.7 | 0.25", "1.4 | 5.952 | 14.3 | 0.45", "1.9 | 6.407 | 5.97 | 0.46", "2.6 | 6.687 | 2.68 | 0.42", "3.6 | 6.858 | 1.03 | 0.41", "apart | 6.923 | – | 0.4"]}, "starts_on_the_coarser_mesh_r2SCAN": [{"start": "the rigid cut", "work_J_per_m2": 6.72}, {"start": "a trial of moments", "work_J_per_m2": 6.52, "ended": "as the one given"}, {"start": "a shake of the best", "work_J_per_m2": 6.52}], "relaxed_slab_r2SCAN": {"work_function_eV": {"upper_face": 3.46, "lower_face": 3.59}, "moment_muB_per_cell": 0.89, "outermost_atoms_of_the_upper_face": [{"element": "Ta", "depth_ang": 0.0, "moved_outwards_ang": -0.06, "moved_sideways_ang": 0.01, "neighbours_ang": "1 N at 2.143, 1 N at 2.197, 2 N at 2.245", "bader_charge_e": 1.34, "moment_muB": 0.4}, {"element": "N", "depth_ang": 0.31, "moved_outwards_ang": -0.05, "moved_sideways_ang": 0.04, "neighbours_ang": "2 Ta at 2.182, 1 Ta at 2.197, 2 Ta at 2.245", "bader_charge_e": -1.63, "moment_muB": 0.02}, {"element": "Ta", "depth_ang": 1.85, "moved_outwards_ang": 0.0, "moved_sideways_ang": 0.0, "neighbours_ang": "2 N at 2.182, 1 N at 2.216, 3 N at 2.227", "bader_charge_e": 1.66, "moment_muB": 0.04}, {"element": "N", "depth_ang": 2.14, "moved_outwards_ang": 0.03, "moved_sideways_ang": 0.01, "neighbours_ang": "1 Ta at 2.143, 1 Ta at 2.216, 2 Ta at 2.227, 2 Ta at 2.247", "bader_charge_e": -1.61, "moment_muB": 0.0}], "outermost_atoms_of_the_lower_face": [{"element": "N", "depth_ang": 0.0, "moved_outwards_ang": -0.08, "moved_sideways_ang": 0.14, "neighbours_ang": "2 Ta at 2.072, 1 Ta at 2.140, 1 Ta at 2.421", "bader_charge_e": -1.55, "moment_muB": 0.0}, {"element": "Ta", "depth_ang": 0.26, "moved_outwards_ang": -0.02, "moved_sideways_ang": 0.07, "neighbours_ang": "2 N at 2.072, 2 N at 2.225, 1 N at 2.421", "bader_charge_e": 1.73, "moment_muB": 0.0}, {"element": "N", "depth_ang": 1.82, "moved_outwards_ang": 0.0, "moved_sideways_ang": 0.0, "neighbours_ang": "6 Ta at 2.226", "bader_charge_e": -1.63, "moment_muB": 0.0}, {"element": "Ta", "depth_ang": 2.13, "moved_outwards_ang": 0.01, "moved_sideways_ang": 0.01, "neighbours_ang": "1 N at 2.140, 3 N at 2.225, 2 N at 2.235", "bader_charge_e": 1.74, "moment_muB": 0.0}], "structure": {"cell_ang": [[2.936, 0.0, 0.0], [1.468, 3.845, 0.0], [0.0, 0.0, 28.1]], "atoms_ang": ["N -1.468 -0.657 6.332", "Ta 0.000 -2.096 6.591", "N -1.468 -2.689 8.154", "Ta 0.000 -4.336 8.465", "N -1.468 -4.854 10.070", "Ta 0.000 -6.490 10.382", "N -1.468 -7.014 11.972", "Ta 0.000 -8.656 12.290", "N -1.468 -9.178 13.879", "Ta 0.000 -10.820 14.197", "N -1.468 -11.342 15.787", "Ta 0.000 -12.984 16.105", "N -1.468 -13.507 17.697", "Ta 0.000 -15.150 18.007", "N -1.468 -15.664 19.629", "Ta 0.000 -17.313 19.924", "N -1.468 -17.797 21.463", "Ta 0.000 -19.468 21.772"]}}, "notes_on_the_results": {"doubts": ["r²SCAN gave the host's atoms at the faces moments of up to 0.4 μB, though the crystal isn't a magnet. It tends to overstate metals' magnetism."]}, "run_times": ["r²SCAN relaxation of the crystal, in VASP (2 atoms): 229 s on 16 vCPUs (AMD EPYC).", "a search of cuts and their faces on the learned potential PET-MAD (18 atoms): 168 s on 16 vCPUs (AMD EPYC).", "r²SCAN relaxation of a slab, in VASP, 2 runs (18 atoms): 1,534 to 7,292 s each on 16 vCPUs (AMD EPYC).", "r²SCAN relaxation of a slab, from a shake, in VASP (18 atoms): 3,932 s on 16 vCPUs (AMD EPYC).", "r²SCAN single point of the closed cell, in VASP (18 atoms): 521 s on 16 vCPUs (AMD EPYC).", "r²SCAN single point of a slab, in VASP, 2 runs (18 atoms): 2,248 to 4,571 s each on 16 vCPUs (Intel Xeon).", "r²SCAN single point of a partly opened cut, in VASP, 11 runs (18 atoms): 657 to 2,883 s each on 16 vCPUs (AMD EPYC).", "PBEsol relaxation of the crystal, in VASP (2 atoms): 56 s on 16 vCPUs (AMD EPYC).", "PBEsol single point of the closed cell, in VASP (18 atoms): 435 s on 16 vCPUs (AMD EPYC).", "PBEsol single point of a slab, in VASP, 2 runs (18 atoms): 1,721 to 7,167 s each on 16 vCPUs (AMD EPYC).", "PBEsol single point of a partly opened cut, in VASP (18 atoms): 766 s on 16 vCPUs (AMD EPYC).", "RPBE relaxation of the crystal, in VASP (2 atoms): 53 s on 16 vCPUs (AMD EPYC).", "RPBE single point of the closed cell, in VASP (18 atoms): 408 s on 16 vCPUs (AMD EPYC).", "RPBE single point of a slab, in VASP, 2 runs (18 atoms): 1,961 to 3,443 s each on 16 vCPUs (AMD EPYC).", "RPBE single point of a partly opened cut, in VASP (18 atoms): 496 s on 16 vCPUs (AMD EPYC).", "r²SCAN+rVV10 single point of the closed cell, in VASP (18 atoms): 559 s on 16 vCPUs (AMD EPYC).", "r²SCAN+rVV10 single point of a slab, in VASP, 2 runs (18 atoms): 1,923 to 4,106 s each on 16 vCPUs (AMD EPYC, Intel Xeon).", "r²SCAN+rVV10 single point of a partly opened cut, in VASP (18 atoms): 782 s on 16 vCPUs (Intel Xeon).", "a search of faces in a wider cell on the learned potential PET-MAD, 2 runs (36 atoms): 417 to 476 s each on 16 vCPUs (AMD EPYC).", "r²SCAN phonons and stiffness of the unstrained crystal, in VASP (32 atoms): 5,324 s on 32 vCPUs (AMD EPYC)."]}